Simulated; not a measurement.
{"formula": "Pb3O4", "space_group": "P4_2/mbc", "property": "orbital make-up of the electronic states", "method": {"name": "r²SCAN, with Löwdin's projections of the states", "program": "our DFT code", "known_error": "In our tests on 61 crystals, our DFT code and VASP agreed within 0.05 eV on a centre and 1 point on a share nine times in ten, but another choice of orbitals often changes a share by 10 to 60% of itself, and typically moves a centre by 0.1 eV, or by 0.3 for an early metal's d and 0.7 for a metal's p."}, "notes": ["Our DFT code projects the states on free atoms' orbitals, made orthogonal by Löwdin's method, and our own script averages over energy, so counts and shares are approximate.", "A shell's centre is the mean energy of the middle 80% of its filled states, over all its element's atoms, and its marks are the means around their 10% and 90% points. Its count includes its share of the bonds, so a formally empty shell has one too.", "What a shell has below the lowest energy that is counted, as in the 2s bands of N, O and F, is left out, so its count can be short.", "Energies are from the valence-band top, and states are counted down to −12 eV, or −17 for Pb 6s. A shell may have gaps between its marks, so its centre is a mean and needn't be a level. Weight in a distant band can pull a mark far out, and the centre too.", "The shares of the highest filled and the lowest empty state are means over any states that are degenerate with them. Those within 0.3 eV can differ, since a flatter band nearby can outweigh that state.", "The rest of the states lies in shells that aren't named, such as most elements' outer s, or in no orbital, as between the atoms.", "These states are calculated without spin–orbit coupling, which would split Pb 6p.", "The remaining notes are on the crystal's structure and ground state.", "The gap in r²SCAN is typically 20 to 30% too narrow, by our tests."], "structure": {"cell": {"a": 8.904, "c": 6.628}, "sites": [["Pb", "4d", 0, 0.5, 0.25], ["Pb", "8h", 0.1453, 0.1642, 0], ["O", "8g", 0.329, 0.829, 0.25], ["O", "8h", 0.0946, 0.6341, 0]], "relaxed_in": "r²SCAN", "starting_structure": "a measured one from the Crystallography Open Database"}, "values": {"filled_shells": {"Pb 6s": {"electrons_per_atom": 1.5, "centre_eV": -6.13, "lower_mark_eV": -7.7, "upper_mark_eV": -0.9}, "Pb 6p": {"electrons_per_atom": 1.0, "centre_eV": -2.78, "lower_mark_eV": -4.5, "upper_mark_eV": -0.9}, "O 2p": {"electrons_per_atom": 4.9, "centre_eV": -2.31, "lower_mark_eV": -5.6, "upper_mark_eV": -0.9}}, "shares_within_0.3_eV_of_the_valence_band_top_percent": {"O 2p": 60, "Pb 6s": 25, "Pb 6p": 13, "the rest": 2}, "shares_within_0.3_eV_of_the_conduction_band_bottom_percent": {"O 2p": 35, "Pb 6s": 28, "Pb 6p": 27, "the rest": 10}, "shares_of_the_highest_filled_state_percent": {"O 2p": 59, "Pb 6s": 26, "Pb 6p": 13, "the rest": 2}, "shares_of_the_lowest_empty_state_percent": {"Pb 6p": 32, "O 2p": 31, "Pb 6s": 27, "the rest": 11}}, "ground_state": {"method": "r²SCAN", "program": "our DFT code", "energy_above_hull_meV_per_atom": 0, "magnetic_order": "none"}, "run_times": {"this_property": ["Our DFT code, r²SCAN single point with density of states (28 atoms, 36 k-points, 441-point k-mesh for the density of states): 46 s on 16 vCPUs (AMD EPYC)."]}}